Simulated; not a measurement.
{"formula": "Ba6RhPd2Ag", "space_group": "R3", "property": "electric field gradients and quadrupole couplings", "method": {"name": "r²SCAN", "program": "our DFT code", "known_error": "These runs use our DFT code's usual PAW data, as the ground state did."}, "notes": ["The gradients are for atoms at rest. Vzz is the tensor's principal value of largest size. A coupling is the size of eQVzz/h, for the isotope's tabulated quadrupole moment Q (Stone, IAEA, INDC(NDS)-0833, 2021). A site's number counts its element's sites in the structure's order.", "The gradients are those of the magnetic state, whose order, uneven filling of the orbitals or slight distortion can give a site a gradient or an asymmetry that the structure's symmetry forbids. Where it makes a site's atoms differ, the largest is given. An NQR line leaves out the hyperfine field of that order, which would split it.", "The remaining notes are on the crystal's structure and ground state.", "r²SCAN can give a metal moments that are too large, or that the real one lacks, and can choose the wrong order."], "caution": "Some of these results are doubtful; see the notes after them.", "structure": {"cell": {"a": 7.964, "c": 21.649}, "sites": [["Ba", "9b", 0.0016, 0.6534, 0], ["Ba", "9b", 0.007, 0.3659, 0.1749], ["Rh", "3a", 0, 0, 0.6019], ["Pd", "3a", 0, 0, 0.2341], ["Pd", "3a", 0, 0, 0.7471], ["Ag", "3a", 0, 0, 0.1003]], "relaxed_in": "r²SCAN", "starting_structure": "a calculated one from the Alexandria database"}, "values": {"sites": {"Ba1": {"Vzz_1e21_V_per_m2": -6.71, "asymmetry": 0.94, "Vzz_axis": "at 90° to its shortest bond (to Rh)", "isotope": "137Ba", "quadrupole_coupling_size_MHz": 38.3, "highest_NQR_line_MHz": 21.8}, "Ba2": {"Vzz_1e21_V_per_m2": 7.49, "asymmetry": 0.98, "isotope": "137Ba", "quadrupole_coupling_size_MHz": 42.7, "highest_NQR_line_MHz": 24.6}, "Rh": {"Vzz_1e21_V_per_m2": -6.4, "asymmetry": 0.0}, "Pd1": {"Vzz_1e21_V_per_m2": -7.17, "asymmetry": 0.0, "isotope": "105Pd", "quadrupole_coupling_size_MHz": 114, "highest_NQR_line_MHz": 34.3}, "Pd2": {"Vzz_1e21_V_per_m2": -6.08, "asymmetry": 0.0, "isotope": "105Pd", "quadrupole_coupling_size_MHz": 97.0, "highest_NQR_line_MHz": 29.1}, "Ag": {"Vzz_1e21_V_per_m2": -9.02, "asymmetry": 0.0}}}, "ground_state": {"method": "r²SCAN", "program": "our DFT code", "energy_above_hull_meV_per_atom": 47, "magnetic_order": "ferromagnetic", "kind_of_order_is_decided_in_this_method": false}, "notes_on_the_results": {"notes": ["The gradient at Pd1 and Pd2 is what is left of large parts that cancel. In our repeats of gradients over 0.3 × 10²¹ V/m² that passed our other checks, our DFT code's and VASP's sizes differed by over a quarter at 3 of 36 sites of Pd.", "At Rh, Pd1, Pd2 and Ag, a coarser mesh of k-points may change the gradient by up to a quarter, or by 0.04 × 10²¹ V/m² where it is small.", "Where the asymmetry is near 1, Vzz's sign and axis say little.", "The remaining notes are on the crystal's structure and ground state.", "The magnetic order is undecided, since no order with opposed spins was tried."]}, "run_times": {"this_property": ["Our DFT code, r²SCAN single point with electric field gradients (10 atoms, 11×11×11 k-mesh, spin-polarised): 6.8 min on 16 vCPUs (Intel Xeon).", "Our DFT code, r²SCAN single point with electric field gradients on a coarser k-mesh as a check (10 atoms, 448 k-points, spin-polarised): 4.6 min on 16 vCPUs (Intel Xeon).", "Together these used 3.1 vCPU-hours."]}}